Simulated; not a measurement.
{"material": "amorphous Al₇₉Nb₂₁ oxide", "nominal_atomic_percent": {"Al": 29.15, "Nb": 7.75, "O": 63.1}, "how_its_cells_were_made": "The learned potential PET-MAD-S 1.6 cooled 6 melts of about 103 atoms (starting temperature 2800 to 3400 K) at 61 to 74 K/ps, with its pressure corrected to DFT's, to 45% of their starting temperature, and then to 300 K in a few ps. VASP, in r²SCAN+rVV10 without spin, then relaxed each glass's atoms and volume at 0 K. Springs kept the hot anions from pairing. So fast a quench leaves more disorder than a real glass has, and the composition may really crystallise or unmix.", "cell": "Number 1 of 6. One cell's values scatter about the glass's.", "atoms_in_the_cell": {"Al": 30, "Nb": 8, "O": 65}, "structure": {"method": "A learned potential's quench, last relaxed in r²SCAN+rVV10 by our DFT code.", "cubic_cell_side_angstrom": 10.573, "positions_angstrom": {"Al": [[4.57, 5.63, 8.53], [7.38, 4.59, 8.39], [1.43, 8.25, 4.43], [5.25, 2.89, 9.7], [6.4, 7.74, 4.09], [2.63, 8.41, 0.03], [0.09, 3.62, 5.05], [8.62, 5.33, 2.82], [8.99, 4.86, 0.22], [0.2, 10.36, 1.13], [8.55, 1.49, 5.81], [1.7, 5.39, 3.4], [7.27, 0.35, 3.28], [5.49, 9.2, 1.08], [0.15, 7.32, 1.63], [6.41, 3.31, 1.73], [1.0, 1.28, 8.61], [2.03, 5.85, 6.5], [0.56, 3.22, 10.25], [8.25, 9.3, 0.75], [10.03, 3.98, 7.69], [7.3, 7.42, 9.39], [2.54, 1.34, 5.9], [0.27, 0.75, 3.97], [4.03, 7.26, 2.58], [1.62, 8.14, 7.74], [1.55, 5.68, 9.82], [4.44, 5.52, 5.19], [9.12, 9.33, 4.97], [5.99, 8.08, 7.02]], "Nb": [[5.59, 2.62, 4.58], [4.15, 0.03, 8.66], [8.42, 6.17, 5.54], [4.26, 9.79, 4.22], [2.77, 1.1, 1.26], [9.04, 9.63, 8.25], [3.56, 4.12, 1.21], [8.33, 1.66, 9.93]], "O": [[0.2, 9.1, 7.85], [3.39, 5.35, 9.8], [0.8, 6.98, 3.28], [2.43, 0.85, 7.67], [4.47, 10.31, 10.52], [4.06, 7.93, 0.91], [5.68, 4.2, 8.49], [3.75, 2.35, 0.03], [7.79, 5.7, 9.71], [9.66, 5.94, 1.49], [5.67, 0.43, 4.19], [3.86, 5.76, 6.9], [5.72, 6.97, 8.47], [1.59, 6.44, 8.2], [1.05, 1.86, 5.1], [7.63, 9.22, 4.08], [6.68, 6.83, 5.85], [1.82, 9.79, 0.73], [6.94, 2.15, 3.01], [9.59, 2.81, 6.27], [0.59, 4.75, 6.38], [1.8, 7.64, 6.04], [7.63, 8.31, 7.76], [1.22, 1.46, 10.39], [5.02, 6.48, 3.84], [2.69, 5.39, 4.84], [8.39, 3.14, 8.61], [4.91, 3.54, 2.76], [6.92, 2.03, 5.76], [10.38, 4.94, 9.51], [9.88, 0.83, 8.61], [9.86, 8.86, 1.66], [9.03, 0.87, 4.13], [5.38, 8.61, 2.81], [2.95, 8.36, 3.53], [9.22, 0.35, 0.53], [5.23, 8.62, 5.41], [9.05, 4.7, 4.45], [2.77, 8.87, 8.88], [0.66, 4.07, 3.48], [5.02, 1.61, 8.48], [6.99, 10.26, 1.64], [0.26, 9.59, 4.44], [2.82, 10.3, 5.28], [3.92, 2.23, 5.37], [7.76, 6.63, 3.61], [2.63, 2.68, 2.2], [5.21, 9.55, 7.72], [0.78, 3.0, 8.45], [3.78, 0.19, 2.47], [3.05, 5.72, 2.22], [8.94, 8.47, 9.81], [8.54, 5.18, 7.19], [5.71, 4.33, 5.28], [7.56, 0.18, 9.1], [9.51, 3.03, 0.35], [8.74, 10.37, 6.39], [9.48, 7.66, 5.58], [1.66, 4.29, 0.49], [7.76, 4.43, 1.63], [5.31, 4.22, 0.47], [6.69, 2.28, 0.12], [1.34, 7.17, 0.3], [0.89, 0.81, 2.37], [6.78, 8.25, 0.29]]}}, "density": {"method": "The volume that VASP's r²SCAN+rVV10 gave after the learned potential's quench.", "known_error": "It was 4% from the measured density (root mean square) in 45 oxide glasses and dense films.", "g_per_cm3": 3.64}, "thermal_conductivity": {"method": "Calculated by the harmonic theory of Allen and Feldman, in r²SCAN+rVV10 without spin, by our plane-wave PAW DFT code. That relaxed the cell's atoms again at its volume, to 0.003 eV/Å, and found its force constants by perturbation theory, at 500 eV and Γ. They were interpolated to 4×4×4 wavevectors, with the long-ranged forces of the Born charges. A mode's diffusivity sums its couplings to the others by the heat flux, and we gave that sum's delta function a Gaussian's standard deviation of 1.4 meV, which is four spacings of the lower half of the modes. The modes have Bose–Einstein statistics, and the structure is frozen at every temperature. Anharmonicity, the long free paths of sound waves, any electrons' heat and a film's interfaces are left out.", "known_error": "It usually reads low, and it failed its check on films. For about 55 bulk oxide glasses at room temperature, it gave a median 0.8 of the measured value, and 0.65 to 1.1 for eight in ten. About a quarter of those were measured as diffusivities, which we multiplied by our own heat capacities. For 19 oxide and nitride films the median was 0.8 too, but that range was 0.5 to 1.6, and it predicted the changes between one laboratory's films no better than assuming none. In–Zn and In–Ga–Zn oxides read 0.45 to 0.75, and no oxide of Hf or Zr could be checked. Other temperatures are nearly unchecked, and the cold values can be much lower still, as Si₃N₄'s was at 100 K.", "at_300_k_w_per_m_k": 1.2, "along_x_y_and_z_at_300_k_w_per_m_k": [1.25, 1.2, 1.14], "by_temperature_w_per_m_k": {"100 K": 0.479, "150 K": 0.741, "200 K": 0.941, "250 K": 1.09, "300 K": 1.2, "400 K": 1.34, "500 K": 1.42, "600 K": 1.47}}, "dielectric_response": {"method": "Perturbation theory in r²SCAN+rVV10 by our DFT code, on a shifted 2×2×2 mesh, with the ions' part from the harmonic modes at Γ. One soft mode can dominate that part in a cell.", "known_error": "These weren't themselves checked against measurements. In 356 oxide cells both constants were a median 2% above those of a method in VASP, whose static constant erred by about 25% against measured oxides. That one was 1.6 to 1.8 times too high for five of nine films with much La or Zr, and only 0.4 to 0.6 of the four highest measured constants, those of Nb₂O₅, SrTa₂O₆, LaLuO₃ and a bismuth borate.", "electronic_dielectric_constant": 3.32, "static_dielectric_constant": 10.3, "mean_born_charges_e": {"Al": 2.93, "Nb": 5.22, "O": -2.0}}, "run_times": ["r²SCAN+rVV10 relaxation, perturbation theory with a field and Allen–Feldman sums in our DFT code (103 atoms): 419 s on 16 vCPUs (AMD EPYC)."]}